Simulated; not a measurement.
{"material": "amorphous SiO₂/largely crystalline HfO₂ with an oxide layer of 75% V and 25% Lu", "family": "dipole layers between amorphous silica and largely crystalline hafnia", "design": {"dopant": "Lu", "codopant": "V", "share": 75}, "added_cations_1e14_per_cm2": {"Lu": 1.81, "V": 5.44}, "method": "Learned potentials made this structure. NEP89 quenched the two films, and PET-MAD relaxed them, and then, with every mass set to 25 u, melted the middle of the stack at 5000 K, held it at 3200 K for 4.5 ps, cooled it to 1400 K in 9 ps and then to 100 K, and relaxed it. r²SCAN at 500 eV (PAW, Γ point, dipole correction) then relaxed it for up to 12 steps, towards 0.12 eV/Å. Atoms tagged 0 stayed where the potentials put them, and those tagged 2 moved as one body. The undoped stacks' and crystalline oxides' values were calculated beforehand in the DFT code, with the same PAW files. A threshold shift is the vacuum step of a blank, which is the same stack with a layer of HfO₂, less this stack's.", "check_against_measurements": "This method missed its check: for six elements, differences between mean shifts were 0.32 V off, where 0.25 was allowed and predicting no change gives 0.44. That supports a large change's direction, and not its size. The other quantities are unchecked. No measured shift was compared for Lu. No measured shift was compared for V.", "limits": "There is no silicon channel, gate metal or fixed charge, and the layer was put at the interface by hand. The potentials have no explicit long-range electrostatics. PET-MAD's energies favour large dipoles more than r²SCAN's do, so it probably exaggerates differences between layers. The slab's free faces can set its gap. The melt's height is fixed by an assumed volume for each oxide, which the added thickness mostly repeats.", "note": "This is one small glass. Its step scatters from glass to glass by 0.6 to 1.2 V, depending on the layer, so only the mean of many is a prediction. A state's shares are as the DFT code divides it among the atoms, and another division would give other shares.", "zero_of_the_shifts": "The blank only adds HfO₂ to HfO₂, which should shift nothing, yet its vacuum step lies 0.26 ± 0.05 V from that of the stack with no layer, for an unknown cause. So the zero of these shifts is unsure by about that much, and those from the blank were mostly more negative than the measured ones. This layer's mean shift is negative from the blank and positive from the stack with no layer, so the calculation doesn't show which way it moves a threshold.", "threshold_shift_of_all_cells_V": {"mean": -0.112, "standard_error": 0.066, "cells": 127, "mean_from_the_stack_with_no_layer": 0.15}, "r2SCAN": {"vacuum_step_hafnia_less_silica_eV": -1.065, "slab_gap_eV": 1.875, "highest_filled_state_shares": {"O": 0.95, "Si": 0.0, "Hf": 0.05, "V": 0.0, "Lu": 0.0}, "lowest_empty_state_shares": {"O": 0.26, "Si": 0.0, "Hf": 0.03, "V": 0.71, "Lu": 0.0}, "threshold_shift_V": -0.231, "largest_force_left_eV_per_angstrom": 0.096, "dopants": {"Lu": {"effective_coordination_number": 6.02, "oxygen_bond_angstrom": 2.217, "share_of_its_oxygens_on_Si": 0.38, "share_of_its_oxygens_on_Hf": 0.46}, "V": {"effective_coordination_number": 3.91, "oxygen_bond_angstrom": 1.737, "share_of_its_oxygens_on_Si": 0.16, "share_of_its_oxygens_on_Hf": 0.64}}, "Si_O_Si_bridges": 44, "oxygens_on_one_Si": 8, "O_O_bonds": 0}, "structure_from_the_learned_potentials": {"cell_angstrom": [10.5, 10.5, 30.0], "elements": "O O Si O O O O Si O O O Si O O O Si O Si Si O O O O O O O Si O Si Si O O O Si O O Si O Si O Si O O O O Si O O Si O Si O O O O Si O O Si O O Si Si O O Si Si O Si Si O O O O Hf O O O O O O O O O Hf Hf O Hf Hf O O Hf O Hf O O O Hf O Hf Hf O O O O O O Hf Hf O O O Hf Hf O O Hf O Hf O O Hf O O O Hf O O O O Hf Hf O Hf O O O Hf O O O O Hf Hf O O V O O O V O V O V O O O O O O O V O O O Lu O Lu V", "tags": "10001001100001100100101100100110101011111001100111110011100001001111001122121112221222121112211211212121222122111212121122221221111222112111212111111111111111111111111111", "positions_angstrom": [[6.459, 9.379, 9.965], [10.329, 9.98, 5.635], [3.38, 1.358, 6.338], [6.757, 5.049, 8.532], [0.901, 9.486, 10.024], [6.169, 8.656, 5.834], [4.841, 9.188, 8.017], [3.847, 9.135, 11.865], [0.57, 8.61, 14.913], [3.032, 5.545, 5.41], [8.821, 7.913, 5.711], [7.364, 7.682, 6.378], [7.902, 3.769, 6.563], [7.443, 7.264, 10.674], [3.348, 2.006, 10.639], [0.332, 0.782, 6.453], [10.494, 8.426, 7.743], [4.23, 2.095, 9.305], [10.331, 9.633, 8.832], [9.469, 2.91, 8.559], [9.466, 3.652, 11.151], [4.723, 3.605, 9.159], [5.307, 5.768, 10.679], [5.495, 1.09, 9.364], [10.488, 4.592, 6.855], [1.016, 7.548, 5.444], [10.347, 3.381, 9.832], [3.54, 8.05, 6.072], [9.413, 3.357, 6.998], [6.073, 6.915, 11.546], [1.585, 0.558, 12.072], [0.295, 0.471, 8.057], [0.816, 2.171, 10.223], [10.304, 8.426, 6.113], [4.936, 7.997, 11.772], [1.853, 0.997, 6.017], [1.129, 9.561, 11.608], [8.931, 7.597, 13.967], [1.92, 1.98, 11.38], [8.494, 5.273, 12.84], [6.701, 2.889, 14.476], [9.912, 2.078, 6.131], [6.963, 6.157, 6.074], [6.926, 3.868, 10.89], [0.774, 4.644, 9.329], [3.625, 4.202, 6.176], [1.872, 6.428, 7.575], [2.345, 8.574, 12.026], [7.621, 8.398, 9.495], [3.9, 9.856, 10.41], [5.91, 4.537, 9.816], [5.556, 3.977, 14.727], [3.558, 1.579, 7.945], [3.666, 2.724, 5.486], [1.89, 3.209, 12.426], [5.135, 10.01, 9.383], [2.629, 4.025, 15.039], [4.324, 0.111, 5.871], [2.386, 6.914, 6.091], [5.187, 4.408, 6.543], [7.48, 7.823, 7.978], [9.802, 9.024, 13.896], [4.714, 9.126, 6.416], [2.556, 3.998, 7.399], [10.302, 9.09, 12.368], [8.122, 3.941, 11.994], [7.836, 6.349, 13.87], [6.521, 9.302, 14.132], [6.7, 4.818, 6.92], [1.29, 4.928, 7.811], [9.09, 10.339, 14.359], [8.9, 9.386, 9.524], [6.379, 5.688, 24.526], [1.128, 8.442, 22.765], [6.461, 9.678, 17.676], [1.12, 5.715, 22.574], [2.841, 4.565, 20.903], [7.692, 2.935, 15.767], [4.146, 10.099, 13.145], [4.632, 8.444, 22.754], [4.631, 0.469, 22.569], [6.379, 0.438, 24.522], [9.812, 6.879, 20.73], [2.876, 5.69, 24.52], [9.881, 9.562, 23.063], [8.127, 1.725, 24.158], [5.747, 3.904, 17.708], [8.127, 6.974, 24.156], [1.158, 0.094, 20.226], [5.326, 0.975, 18.246], [10.189, 1.576, 20.182], [4.628, 1.727, 24.152], [4.627, 3.193, 22.763], [4.57, 0.447, 20.316], [6.379, 4.598, 20.843], [9.878, 8.127, 24.59], [7.948, 6.676, 18.811], [8.209, 0.287, 20.508], [6.376, 8.13, 24.578], [4.565, 4.359, 19.853], [4.628, 6.979, 24.147], [7.876, 5.898, 15.448], [6.376, 2.88, 24.587], [5.192, 6.233, 18.921], [1.124, 3.19, 22.763], [9.876, 5.685, 24.526], [8.134, 8.439, 22.765], [9.597, 8.036, 19.097], [9.874, 4.309, 23.056], [9.875, 2.878, 24.583], [4.901, 10.069, 16.136], [9.85, 4.314, 20.899], [8.198, 5.447, 20.409], [2.875, 4.31, 23.056], [9.932, 9.604, 20.887], [2.882, 8.129, 24.577], [3.724, 7.37, 18.148], [9.882, 0.437, 24.535], [7.21, 2.468, 17.822], [1.938, 6.697, 16.774], [2.876, 2.879, 24.583], [2.881, 9.562, 23.052], [8.134, 0.464, 22.578], [4.63, 5.714, 22.57], [2.617, 9.349, 16.935], [1.127, 1.726, 24.155], [2.883, 0.438, 24.52], [4.696, 6.139, 16.449], [9.961, 8.074, 17.052], [6.339, 10.083, 20.9], [4.212, 4.205, 16.211], [6.378, 4.311, 23.057], [8.125, 3.186, 22.763], [1.125, 6.976, 24.154], [7.51, 1.855, 19.673], [0.15, 2.755, 14.497], [8.126, 5.714, 22.574], [1.129, 5.669, 20.475], [7.552, 0.667, 16.916], [2.897, 9.927, 20.962], [1.124, 0.467, 22.574], [2.495, 6.928, 19.604], [6.385, 9.562, 23.052], [6.627, 6.123, 17.253], [8.085, 9.433, 18.981], [0.341, 4.656, 16.475], [1.401, 5.265, 17.581], [7.661, 2.903, 13.155], [8.383, 4.095, 18.823], [0.449, 0.298, 16.519], [9.894, 3.044, 19.185], [4.535, 2.408, 20.193], [0.886, 9.26, 16.741], [3.572, 1.923, 16.54], [3.738, 0.546, 17.4], [9.521, 2.285, 17.716], [5.949, 1.452, 14.358], [0.645, 5.403, 13.851], [2.721, 0.767, 18.829], [0.255, 6.134, 18.629], [4.648, 9.126, 18.704], [6.632, 7.976, 16.806], [5.36, 10.318, 14.42], [6.452, 6.626, 13.106], [0.729, 9.325, 18.729], [3.078, 4.579, 17.986], [9.321, 1.46, 15.589], [0.896, 3.796, 19.017], [10.305, 6.56, 15.485], [1.284, 3.858, 13.97]]}, "structure_after_r2SCAN": {"cell_angstrom": [10.5, 10.5, 30.0], "elements": "O O Si O O O O Si O O O Si O O O Si O Si Si O O O O O O O Si O Si Si O O O Si O O Si O Si O Si O O O O Si O O Si O Si O O O O Si O O Si O O Si Si O O Si Si O Si Si O O O O Hf O O O O O O O O O Hf Hf O Hf Hf O O Hf O Hf O O O Hf O Hf Hf O O O O O O Hf Hf O O O Hf Hf O O Hf O Hf O O Hf O O O Hf O O O O Hf Hf O Hf O O O Hf O O O O Hf Hf O O V O O O V O V O V O O O O O O O V O O O Lu O Lu V", "tags": "10001001100001100100101100100110101011111001100111110011100001001111001122121112221222121112211211212121222122111212121122221221111222112111212111111111111111111111111111", "positions_angstrom": [[6.496, 9.355, 9.974], [10.329, 9.98, 5.635], [3.38, 1.358, 6.338], [6.757, 5.049, 8.532], [0.95, 9.416, 9.963], [6.169, 8.656, 5.834], [4.841, 9.188, 8.017], [3.92, 9.014, 11.812], [0.726, 8.194, 14.814], [3.032, 5.545, 5.41], [8.821, 7.913, 5.711], [7.364, 7.682, 6.378], [7.902, 3.769, 6.563], [7.496, 7.221, 10.665], [3.464, 1.885, 10.631], [0.332, 0.782, 6.453], [10.494, 8.426, 7.743], [4.29, 2.07, 9.274], [10.331, 9.633, 8.832], [9.469, 2.91, 8.559], [9.578, 3.433, 11.138], [4.723, 3.605, 9.159], [5.453, 5.588, 10.793], [5.561, 1.07, 9.285], [10.488, 4.592, 6.855], [1.016, 7.548, 5.444], [10.435, 3.296, 9.791], [3.54, 8.05, 6.072], [9.413, 3.357, 6.998], [6.168, 6.814, 11.572], [1.617, 0.436, 11.99], [0.295, 0.471, 8.057], [0.956, 2.095, 10.077], [10.304, 8.426, 6.113], [4.995, 7.867, 11.711], [1.853, 0.997, 6.017], [1.201, 9.422, 11.54], [9.079, 7.255, 13.865], [1.997, 1.837, 11.276], [8.419, 5.02, 12.7], [6.885, 2.597, 14.385], [9.912, 2.078, 6.131], [6.963, 6.157, 6.074], [7.016, 3.594, 10.736], [0.797, 4.614, 9.33], [3.625, 4.202, 6.176], [1.872, 6.428, 7.575], [2.424, 8.444, 11.938], [7.651, 8.371, 9.501], [3.975, 9.814, 10.408], [5.981, 4.432, 9.808], [5.773, 3.724, 14.628], [3.558, 1.579, 7.945], [3.666, 2.724, 5.486], [1.963, 3.068, 12.319], [5.19, 9.995, 9.369], [2.762, 3.708, 14.902], [4.324, 0.111, 5.871], [2.386, 6.914, 6.091], [5.187, 4.408, 6.543], [7.48, 7.823, 7.978], [9.956, 8.662, 13.826], [4.714, 9.126, 6.416], [2.556, 3.998, 7.399], [10.41, 8.859, 12.298], [8.172, 3.659, 11.878], [7.915, 6.086, 13.802], [6.662, 9.094, 13.901], [6.7, 4.818, 6.92], [1.29, 4.928, 7.811], [9.22, 9.939, 14.351], [8.917, 9.38, 9.542], [6.517, 5.195, 24.361], [1.266, 7.949, 22.601], [6.612, 9.278, 17.546], [1.258, 5.221, 22.409], [2.967, 4.089, 20.744], [7.896, 2.601, 15.66], [4.209, 9.944, 13.119], [4.77, 7.951, 22.589], [4.769, -0.024, 22.404], [6.517, -0.055, 24.357], [9.957, 6.404, 20.586], [3.014, 5.196, 24.355], [10.019, 9.069, 22.898], [8.265, 1.232, 23.994], [5.873, 3.497, 17.572], [8.265, 6.481, 23.991], [1.307, -0.361, 20.085], [5.458, 0.572, 18.094], [10.337, 1.121, 20.06], [4.766, 1.234, 23.988], [4.765, 2.7, 22.598], [4.71, -0.013, 20.168], [6.522, 4.126, 20.674], [10.016, 7.634, 24.426], [8.069, 6.243, 18.681], [8.356, -0.161, 20.352], [6.514, 7.636, 24.413], [4.704, 3.912, 19.704], [4.766, 6.486, 23.982], [8.031, 5.564, 15.354], [6.514, 2.386, 24.422], [5.306, 5.827, 18.792], [1.262, 2.697, 22.598], [10.014, 5.192, 24.361], [8.272, 7.946, 22.601], [9.741, 7.601, 18.974], [10.012, 3.816, 22.891], [10.013, 2.384, 24.419], [5.054, 9.664, 16.0], [9.981, 3.829, 20.735], [8.334, 4.988, 20.256], [3.013, 3.817, 22.891], [10.07, 9.128, 20.72], [3.02, 7.636, 24.412], [3.842, 6.971, 17.988], [10.02, -0.056, 24.37], [7.346, 2.065, 17.688], [2.044, 6.282, 16.652], [3.014, 2.385, 24.418], [3.019, 9.068, 22.887], [8.272, -0.03, 22.413], [4.768, 5.221, 22.406], [2.797, 8.882, 16.82], [1.265, 1.232, 23.99], [3.021, -0.056, 24.355], [4.78, 5.757, 16.344], [10.079, 7.688, 16.939], [6.485, 9.628, 20.729], [4.354, 3.821, 16.056], [6.516, 3.817, 22.892], [8.263, 2.693, 22.598], [1.263, 6.483, 23.99], [7.655, 1.399, 19.513], [0.31, 2.325, 14.346], [8.264, 5.22, 22.409], [1.275, 5.204, 20.315], [7.684, 0.274, 16.766], [3.04, 9.46, 20.8], [1.262, -0.026, 22.409], [2.616, 6.46, 19.428], [6.523, 9.069, 22.887], [6.732, 5.732, 17.152], [8.238, 9.0, 18.819], [0.485, 4.2, 16.314], [1.539, 4.817, 17.427], [7.77, 2.581, 13.019], [8.539, 3.652, 18.672], [0.659, -0.129, 16.384], [10.053, 2.598, 19.074], [4.666, 1.962, 20.034], [1.062, 8.825, 16.627], [3.718, 1.51, 16.397], [3.886, 0.135, 17.263], [9.677, 1.834, 17.606], [6.07, 1.194, 14.345], [0.626, 5.04, 13.753], [2.847, 0.328, 18.677], [0.366, 5.658, 18.468], [4.797, 8.734, 18.569], [6.717, 7.573, 16.673], [5.496, 10.057, 14.323], [6.531, 6.543, 13.136], [0.898, 8.858, 18.597], [3.2, 4.128, 17.825], [9.515, 1.08, 15.52], [1.058, 3.33, 18.871], [10.371, 6.156, 15.43], [1.361, 3.544, 13.894]]}, "run_times": ["melt and quench of 2 cells with the learned potential PET-MAD, 64 runs (170 atoms): 2,165 to 5,495 s each on 4 vCPUs (AMD EPYC, Intel Xeon).", "r²SCAN relaxation, 128 runs (170 atoms): 115 to 897 s each on 16 vCPUs (AMD EPYC, Intel Xeon).", "HSE06 single point, 4 runs (170 atoms): 672 to 1,406 s each on 16 vCPUs (AMD EPYC, Intel Xeon)."]}